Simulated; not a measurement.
{"formula": "Ba2CaWO6", "space_group": "R-3", "property": "refractive index and optical absorption", "method": {"name": "r²SCAN by independent particles, moved to HSE06's gap, without excitons, local fields, phonons or spin–orbit coupling", "program": "dft", "known_error": "In our tests on 54 crystals with direct gaps over 1.2 eV, it missed the refractive index measured below the gap by 3% on average, while Abbe numbers were about a quarter too high, and absorption near the edge was often only half the measured."}, "notes": ["If p, d or f levels of W form a band edge, spin–orbit coupling mixes them, which can brighten a weak or forbidden transition, though not one that parity forbids.", "The onsets share the error of HSE06's gap. In our tests on 35 oxides of early transition metals to which it gave over 4 eV, HSE06's gap was always wider than the measured one, mostly an edge of absorption, by 1.0 eV on average.", "Coordinates of k are in the reciprocal axes of the conventional cell.", "The remaining notes are on the crystal's structure and ground state.", "In a wide-gap oxide of Ti, V, Nb, Ta, Mo or W, the gap in r²SCAN is typically 0 to 15% below the measured edge of absorption, by our tests."], "values": {"refractive_index_at_long_wavelengths": 2.05, "electronic_permittivity": 4.2, "refractive_index_at_589_nm": 2.1, "birefringence_at_long_wavelengths": 0.007, "birefringence_at_589_nm": 0.007, "abbe_number": 28, "onset_of_direct_absorption_at_1_per_μm_eV": 4.73, "onset_above_band_gap_eV": 0.37, "onset_of_direct_absorption_at_10_per_μm_eV": 4.88, "direct_absorption_at_589_nm_per_μm": 0, "efficiency_of_an_ideal_solar_cell_0.5_μm_thick_by_direct_absorption_percent": 0.0}, "structure": {"cell": {"a": 5.952, "c": 14.505}, "sites": [["Ba", "6c", 0, 0, 0.2502], ["Ca", "3a", 0, 0, 0], ["W", "3b", 0, 0, 0.5], ["O", "18f", 0.03, 0.4844, 0.2432]], "relaxed_in": "r²SCAN", "starting_structure": "a calculated one from the Alexandria database"}, "measured": ["The measured optical gap is 3.6 eV, at room temperature, from the onset of optical absorption, for the crystal whose published structure has space group I4/m (quoted by Berger and Neaton, Physical Review B, 2012).", "A measured optical gap includes the effect of vibrations, which usually narrow it, by as much as 1 eV in the widest gaps. The exciton's binding lowers it too, and only some calculations include that. It can lie above a calculated one where the gap is indirect or forbidden, or where it is read from a Tauc plot, which depends on the kind of transition that is assumed."], "ground_state": {"method": "r²SCAN", "program": "dft", "energy_above_hull_meV_per_atom": 0, "magnetic_order": "none"}, "notes_on_the_results": {"notes": ["Every transition is moved up by 1.01 eV, which makes the least direct gap 4.36 eV, as in HSE06. That is also its band gap.", "The transition across r²SCAN's least direct gap, at the zone-boundary point k = (0, 0.5, 1), is forbidden or nearly so: its Kane energy 2|p|²/m is under 0.01 eV. The first transition at that point whose mean Kane energy is 1 eV or more lies 0.51 eV higher.", "Direct absorption that is under 1 per μm, but can still matter in a thick piece, begins at the least direct gap of 4.36 eV.", "Up to 11 eV, the mean ε₂, smoothed by 0.1 eV, has peaks of 7.9 at 5.9 eV and 5.2 at 9.1 eV."]}, "run_times": {"this_property": ["HSE06 single point with band energies (10 atoms, 50 k-points, bands at 2 k-points): 13 s on 16 vCPUs (AMD EPYC).", "r²SCAN single point with independent-particle optics (10 atoms, 5×5×5 k-mesh, 92 bands, k·p interpolation between the k-points): 35 s on 4 vCPUs (AMD EPYC).", "r²SCAN single point with independent-particle optics (10 atoms, 5×5×5 k-mesh, 1 k-point for the optics, 37 empty bands): 8 s on 4 vCPUs (AMD EPYC).", "Together these used 6.3 vCPU-minutes."]}}